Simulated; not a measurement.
{"formula": "Ga4GeSb2Te", "space_group": "I-42m", "property": "Seebeck coefficient against doping and temperature", "of": {"carriers": "electrons"}, "method": {"name": "Boltzmann equation at a constant relaxation time, on HSE06's bands with spin–orbit coupling, as our own script fitted them to its levels and r²SCAN's", "program": "The DFT code and BoltzTraP2 26.3.1", "known_error": "In our tests on 16 doped crystals with gaps under 1 eV in r²SCAN, it missed 66 measured coefficients by 20 μV/K in the median, and nine in ten by under 70."}, "notes": ["BoltzTraP2 interpolated the bands from 229 k-points that symmetry leaves distinct, and misses further points near the edges by about 1 meV.", "Each mass is that of one parabolic band with as many electrons and the same conductivity or Seebeck coefficient. Those are of the electrons alone, and count the undoped crystal's own among them.", "The values without an axis are for grains of all orientations side by side.", "While one sign of carrier conducts, the coefficient depends on how the relaxation time changes with energy, and not on its length. The second set of values has scattering in proportion to the density of states, which in doped crystals missed measurements by more, nearly always falling short, and sometimes had the wrong sign.", "Doping only moves the Fermi level in the static crystal's bands, which is crude at 10²¹ per cm³. Phonon drag and polarons are left out, and whether the crystal can be so doped or so heated isn't calculated.", "The remaining notes are on the crystal's structure and ground state.", "The ground state's two gaps alone don't show whether spin–orbit coupling has inverted the bands.", "Without spin–orbit coupling, a narrow gap in r²SCAN+rVV10 of a compound of Sb, Te, Hg or Tl can be too wide as well as too narrow.", "With spin–orbit coupling a gap in r²SCAN+rVV10 is usually too narrow, unless the bands are inverted, so it needn't be nearer the real one than the gap without."], "caution": "Some of these results are doubtful; see the notes after them.", "values": {"net_doping_per_cm3": [1e+18, 1e+19, 1e+20, 1e+21], "seebeck_coefficient_microvolt_per_K": {"300 K": [-332, -154, -56, null], "600 K": [-437, -248, -110, null], "900 K": [-470, -320, -162, null]}, "seebeck_coefficient_with_scattering_by_density_of_states_microvolt_per_K": {"300 K": [-272, -102, -17, null], "600 K": [-363, -175, -42, null], "900 K": [-398, -229, -71, null]}, "seebeck_coefficient_by_axis_microvolt_per_K": {"a": {"300 K": [-334, -156, -57, null], "600 K": [-440, -251, -112, null], "900 K": [-475, -323, -165, null]}, "c": {"300 K": [-327, -149, -53, null], "600 K": [-430, -241, -105, null], "900 K": [-458, -312, -156, null]}}, "conductivity_over_relaxation_time_1e18_per_ohm_m_s": {"300 K": [0.19, 1.8, 15, null], "600 K": [0.17, 1.7, 15, null], "900 K": [0.17, 1.5, 14, null]}, "conductivity_over_relaxation_time_by_axis_1e18_per_ohm_m_s": {"a": {"300 K": [0.19, 1.9, 16, null], "600 K": [0.18, 1.8, 16, null], "900 K": [0.18, 1.7, 15, null]}, "c": {"300 K": [0.18, 1.7, 13, null], "600 K": [0.16, 1.5, 12, null], "900 K": [0.15, 1.3, 12, null]}}, "undoped_seebeck_coefficient_microvolt_per_K": {"600 K": -287, "900 K": -210}, "undoped_seebeck_coefficient_with_scattering_by_density_of_states_microvolt_per_K": {"600 K": -410, "900 K": -302}, "undoped_seebeck_coefficient_by_axis_microvolt_per_K": {"a": {"600 K": -303, "900 K": -227}, "c": {"600 K": -251, "900 K": -170}}, "undoped_conductivity_over_relaxation_time_1e18_per_ohm_m_s": {"600 K": 0.0028, "900 K": 0.062}, "undoped_conductivity_over_relaxation_time_by_axis_1e18_per_ohm_m_s": {"a": {"600 K": 0.0029, "900 K": 0.065}, "c": {"600 K": 0.0026, "900 K": 0.056}}, "undoped_carriers_of_each_sign_per_cm3": {"600 K": 1.1e+16, "900 K": 2.7e+17}, "fermi_level_above_the_conduction_band_bottom_eV": {"300 K": [-0.03, 0.05, 0.22, null], "600 K": [-0.13, 0.0, 0.21, null], "900 K": [-0.24, -0.06, 0.17, null]}, "conductivity_mass_in_electron_masses": {"300 K": [0.15, 0.15, 0.19, null], "600 K": [0.16, 0.17, 0.19, null], "900 K": [0.18, 0.18, 0.2, null]}, "seebeck_mass_in_electron_masses": {"300 K": [0.28, 0.29, 0.41, null], "600 K": [0.32, 0.33, 0.43, null], "900 K": [0.39, 0.4, 0.49, null]}, "highest_power_factor_over_relaxation_time_1e10_W_per_m_K2_s": {"300 K": 8.0, "600 K": 32, "900 K": 67}, "doping_at_that_power_factor_per_cm3": {"300 K": 6e+20, "600 K": 7e+20, "900 K": 8e+20}, "seebeck_coefficient_at_that_power_factor_microvolt_per_K": {"300 K": -34, "600 K": -67, "900 K": -93}, "with_a_coefficient_of_at_least_100_microvolt_per_K": {"highest_power_factor_over_relaxation_time_1e10_W_per_m_K2_s": {"300 K": 4.5, "600 K": 18, "900 K": 61}, "doping_at_that_power_factor_per_cm3": {"300 K": 2e+19, "600 K": 1e+20, "900 K": 6e+20}, "seebeck_coefficient_at_that_power_factor_microvolt_per_K": {"300 K": -121, "600 K": -101, "900 K": -100}}, "gap_of_these_bands_eV": 0.74}, "structure": {"cell": {"a": 6.022, "c": 12.047}, "sites": [["Ga", "8i", 0.228, 0.228, 0.1223], ["Ge", "2a", 0, 0, 0], ["Sb", "4d", 0, 0.5, 0.25], ["Te", "2b", 0, 0, 0.5]], "relaxed_in": "r²SCAN+rVV10", "starting_structure": "a calculated one, made by putting other elements into a structure from the Materials Project or the Crystallography Open Database and relaxing it with the learned potential PET-OMat"}, "ground_state": {"method": "r²SCAN+rVV10", "program": "dft", "energy_above_hull_meV_per_atom": 5, "magnetic_order": "none"}, "notes_on_the_results": {"notes": ["The bands are r²SCAN's, corrected by a fit to HSE06's own levels at 54 k-points. Near the edges the fit misses a point that is left out of it by about 2 meV, on average.", "The bands have a gap of 0.74 eV, against a gap of 0.38 eV in r²SCAN with spin–orbit coupling. HSE06 was made self-consistent on a thin k-mesh, which can widen a narrow gap by about 0.05 eV.", "Within 0.3 eV of their bottom, the conduction bands have minima at the zone-boundary point k = (0.5, 0.5, 0) (2 valleys) and at Γ (one valley, 0.02 eV higher). Here k is in the reciprocal axes of the conventional cell. Valleys with a barrier of under 15 meV between them count as one.", "The undoped crystal's own electrons and holes change the coefficient by 10 μV/K or more up to 10¹⁸ per cm³ at 900 K, and the second set's often at heavier doping and lower temperature too. Those values hang on the gap, and on giving electrons and holes the same relaxation time.", "The undoped values hang on the gap, and the coefficient above all on the assumption that electrons and holes have the same relaxation time. At 600 K they hold only for a perfect crystal, since a real one's defects can outnumber so few carriers. At 300 K the gap is too wide for the sums to give them.", "A null Seebeck coefficient at one doping is where the Fermi level would lie over 0.5 eV beyond the gap, which wasn't calculated.", "The highest power factor is sought among the dopings of 10¹⁷ to 10²¹ per cm³ that give the coefficient the carriers' own sign, and leave the Fermi level within 0.5 eV of the gap. At 300, 600 and 900 K it is still rising at one of those limits. At 300, 600 and 900 K its coefficient is under 100 μV/K in size, so the carriers' own conduction of heat would leave a poor thermoelectric."]}, "run_times": {"this_property": ["r²SCAN single point, 2 runs (8 atoms): 8 s (75 k-points) and 9 s (200 k-points) on 4 vCPUs (Intel Xeon).", "r²SCAN single point with band energies, 2 runs (8 atoms, 5×5×5 k-mesh): 10 s (bands at 7 k-points) and 20 s (bands at 70 k-points) on 4 vCPUs (Intel Xeon).", "r²SCAN+SOC single point with band energies, 7 runs (8 atoms, 5×5×5 k-mesh): from 10 s (bands at 4 k-points) to 43 s (bands at 98 k-points) on 16 vCPUs, summing to 2.8 min.", "Gaussian-process model of a hybrid's correction to the bands, 4 runs: 1 s each on 4 vCPUs, summing to 4 s.", "HSE06+SOC single point with band energies, 3 runs (8 atoms, 16 k-points, light settings): from 3.6 min to 5.3 min (both of those: bands at 15 k-points) on 16 vCPUs, summing to 14 min.", "BoltzTraP2, band interpolation and Boltzmann transport (8 atoms, 16 bands, 229 irreducible k-points): 9 s on 4 vCPUs (AMD EPYC).", "BoltzTraP2, band interpolation and search for valleys (8 atoms, 16 bands, 229 irreducible k-points): 8 s on 4 vCPUs (AMD EPYC).", "Together these used 4.4 vCPU-hours."]}}